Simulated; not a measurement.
{"formula": "FrRb(O2)2", "space_group": "C2/m", "property": "electric field gradients and quadrupole couplings", "method": {"name": "r²SCAN", "program": "dft", "known_error": "In our tests on 74 crystals, none a known magnet or with a U, 83 quadrupole couplings lay typically 10% from the measured ones, but small ones can be far off, and in four salts with nearly degenerate d orbitals Fe's Mössbauer splittings were mostly 1.6 to 3 times too large."}, "notes": ["The gradients are for atoms at rest. Vzz is the tensor's principal value of largest size. A coupling is the size of eQVzz/h, for the isotope's tabulated quadrupole moment Q (Stone, IAEA, INDC(NDS)-0833, 2021). A site's number counts its element's sites in the structure's order.", "We haven't compared a gradient at Fr with measurement, so the known error doesn't cover it.", "The gradients are those of the magnetic state, whose order, uneven filling of the orbitals or slight distortion can give a site a gradient or an asymmetry that the structure's symmetry forbids. Where it makes a site's atoms differ, the largest is given. An NQR line leaves out the hyperfine field of that order, which would split it.", "The values leave out spin–orbit coupling.", "The remaining notes are on the crystal's structure and ground state.", "Nearly all the compounds of Fr from which the hull is built are copies of like elements' compounds, so a missing competing phase is likelier than usual.", "Where the moments lie on non-metals, the gap in r²SCAN can be far narrower than a hybrid functional's.", "r²SCAN can choose the wrong magnetic order, or give one to a crystal that really has none."], "caution": "Some of these results are doubtful; see the notes after them.", "values": {"sites": {"Fr": {"Vzz_1e21_V_per_m2": 12.4, "asymmetry": 0.99}, "Rb": {"Vzz_1e21_V_per_m2": -0.56, "asymmetry": 0.48, "Vzz_axis": "at 19° to its shortest bond (to O)", "isotope": "87Rb", "quadrupole_coupling_size_MHz": 1.82, "highest_NQR_line_MHz": 0.946}, "O1": {"Vzz_1e21_V_per_m2": -24.0, "asymmetry": 0.9, "isotope": "17O", "quadrupole_coupling_size_MHz": 14.9, "highest_NQR_line_MHz": 4.0}, "O2": {"Vzz_1e21_V_per_m2": -24.5, "asymmetry": 0.85, "isotope": "17O", "quadrupole_coupling_size_MHz": 15.2, "highest_NQR_line_MHz": 4.11}}}, "structure": {"cell": {"a": 8.465, "b": 4.101, "c": 8.628, "beta": 116.27}, "sites": [["Fr", "2a", 0, 0, 0], ["Rb", "2d", 0, 0.5, 0.5], ["O", "4i", 0.1913, 0, 0.772], ["O", "4i", 0.2868, 0, 0.6839]], "relaxed_in": "r²SCAN", "starting_structure": "a guess, made by putting other elements into another crystal's structure, with its cell estimated from like compounds, by learned potentials and a fit to DFT's volumes"}, "ground_state": {"method": "r²SCAN", "program": "dft", "energy_above_hull_meV_per_atom": 4, "magnetic_order": "ferromagnetic", "kind_of_order_is_decided_in_this_method": false}, "notes_on_the_results": {"notes": ["Where the asymmetry is near 1, Vzz's sign and axis say little.", "The remaining notes are on the crystal's structure and ground state.", "The magnetic order is undecided, since the lowest states are too close to rank with confidence.", "The gap depends on the order: in r²SCAN and on the same k-points, another state, with opposed spins and no net moment, has a gap that is 0.09 eV wider."]}, "run_times": {"this_property": ["r²SCAN single point with electric field gradients (6 atoms, 400 k-points, spin-polarised): 35 s on 16 vCPUs (Intel Xeon)."]}}